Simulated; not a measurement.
{"formula": "TlMnSnBr5", "space_group": "C2/c", "property": "Mössbauer parameters", "of": {"nucleus": "119Sn"}, "method": {"name": "r²SCAN+rVV10", "program": "dft", "known_error": "In our tests its isomer shifts missed 27 measured ones by 0.12 mm/s on average, and its splittings were typically a quarter off, and too large for tin(II)."}, "notes": ["The parameters are for atoms at rest. Velocities are for the γ ray of 23.87 keV. They are calculated without the U, on the structure and in the magnetic order that r²SCAN+U+rVV10 gave. The splitting has the sign of eQVzz, for the excited level's tabulated quadrupole moment Q of −132 mb (Stone, IAEA, INDC(NDS)-0833, 2021).", "The hyperfine field rests on the calculated magnetic order, leaves out its orbital and dipolar parts, and isn't given as a value. At Sb in Pd₂MnSb it was 15% too large (Phys. Rev. C 13, OSTI 7362589).", "The isomer shift is against CaSnO₃ or SnO₂, from the density at the nucleus by a straight line that is fitted to the measured shifts of 27 sites. How well it ranks similar crystals hasn't been tested.", "Spin–orbit coupling is left out, which can move the gradients at and beside Tl and Sn. In our tests it moved some heavy elements' by next to nothing, and Bi's in Bi₂Se₃ by over half.", "The gradients are those of the magnetic state, whose order, uneven filling of the orbitals or slight distortion can give a site a gradient or an asymmetry that the structure's symmetry forbids.", "The remaining notes are on the crystal's structure and ground state.", "In our tests on five chlorides and bromides, the gap in r²SCAN with a U was up to 1.5 eV too narrow.", "With spin–orbit coupling a gap in r²SCAN+U+rVV10 is usually too narrow, so it needn't be nearer the real one than the gap without.", "r²SCAN+U+rVV10 can choose the wrong magnetic order, or give one to a crystal that really has none."], "values": {"sites": {"Sn": {"isomer_shift_mm_per_s": 4.22, "quadrupole_splitting_mm_per_s": 0.67, "Vzz_1e21_V_per_m2": -8.1, "asymmetry": 0.07, "Vzz_axis": "towards a neighbouring Br", "contact_hyperfine_field_T": null}}}, "structure": {"cell": {"a": 9.339, "b": 12.698, "c": 10.143, "beta": 112.72}, "sites": [["Tl", "4e", 0, 0.3565, 0.25], ["Mn", "4e", 0, 0.6808, 0.25], ["Sn", "4a", 0, 0, 0], ["Br", "4e", 0, 0.1045, 0.25], ["Br", "8f", 0.133, 0.2099, 0.6253], ["Br", "8f", 0.1751, 0.4304, 0.9567]], "relaxed_in": "r²SCAN+U+rVV10 (U = 1.7 eV on Mn)", "starting_structure": "a calculated one from the Alexandria database"}, "ground_state": {"method": "r²SCAN+U+rVV10", "program": "dft", "energy_above_hull_meV_per_atom": 88, "magnetic_order": "antiferromagnetic"}, "notes_on_the_results": {"notes": ["At Sn the calculation gives a contact hyperfine field of zero.", "By Löwdin's projections, Sn's valence shell holds 1.96 s and 1.43 p electrons, of which the p orbital along the axis of Vzz holds 0.52 electrons, and the two across it 0.45 each on average. These counts move charge from anions to cations, so they compare only between sites with like neighbours, and to about 0.03 electron. In our tests an imbalance of under 0.2 electron followed the gradient poorly. In a few test crystals an s electron was worth about +3.6 mm/s of shift, and a p electron −0.4."]}, "run_times": {"this_property": ["r²SCAN+rVV10 single point, 2 runs (16 atoms, spin-polarised): 18 s (3×3×3 k-mesh) and 40 s (84 k-points) on 16 vCPUs (Intel Xeon).", "r²SCAN+rVV10 single point with electric field gradients (16 atoms, 84 k-points, spin-polarised): 65 s on 16 vCPUs (Intel Xeon).", "r²SCAN+rVV10 single point (16 atoms, 84 k-points, spin-polarised): 97 s on 16 vCPUs (Intel Xeon).", "Together these used 59 vCPU-minutes."]}}